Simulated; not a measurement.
{"formula": "Rb8Ru3O8", "space_group": "C2/m", "property": "relaxed structure and formation energy", "method": {"name": "r²SCAN+rVV10", "program": "dft"}, "notes": ["A learned potential took the relaxation's first steps, and DFT finished it. No distortion of lower symmetry was looked for, except any that an order of spins or orbitals brings, so the crystal may be unstable against one.", "The hull is built from a list of measured and predicted phases of these elements, in the same method. Most of those were relaxed by a learned potential and then loosely by DFT, which in a few left the potential's cell as it was.", "In our tests the cohesive energies of 22 transition metals missed by 0.4 eV per atom on average, and a compound carries its elements' errors in proportion.", "The states at the Fermi level are averaged over about 0.1 eV.", "A label such as Rb1 counts that element's sites, in the structure's order.", "The formation energy is relative to bcc Rb, hcp Ru and O₂ molecules.", "Our list of phases has no other structure of this formula, so none was compared.", "Without a U, r²SCAN+rVV10 can turn an insulating oxide or halide with moments into a metal.", "The calculation leaves out spin–orbit coupling, which is strong on Ru, and can change or remove the moments, and with them the order and any gap.", "r²SCAN+rVV10 can give a metal moments that are too large, or that the real one lacks, and can choose the wrong order."], "caution": "Some of these results are doubtful; see the notes after them.", "structure": {"cell": {"a": 20.256, "b": 5.697, "c": 8.126, "beta": 107.73}, "sites": [["Rb", "4i", 0.1094, 0, 0.4554], ["Rb", "4i", 0.1674, 0, 0.9504], ["Rb", "4i", 0.3086, 0, 0.7255], ["Rb", "4i", 0.4784, 0, 0.2548], ["Ru", "2a", 0, 0, 0], ["Ru", "4i", 0.3111, 0, 0.2981], ["O", "4i", 0.0208, 0, 0.8041], ["O", "4i", 0.2284, 0, 0.3353], ["O", "4i", 0.3271, 0, 0.091], ["O", "4i", 0.3913, 0, 0.4845]], "relaxed_in": "r²SCAN+rVV10", "before_relaxation": {"source": "a calculated one from the Alexandria database", "space_group": "C2/m", "cell": {"a": 20.965, "b": 5.831, "c": 8.361, "beta": 108.16}, "sites": [["Rb", "4i", 0.1096, 0, 0.4462], ["Rb", "4i", 0.164, 0, 0.9526], ["Rb", "4i", 0.304, 0, 0.7173], ["Rb", "4i", 0.4786, 0, 0.2506], ["Ru", "2a", 0, 0, 0], ["Ru", "4i", 0.3129, 0, 0.2961], ["O", "4i", 0.0193, 0, 0.805], ["O", "4i", 0.2319, 0, 0.3337], ["O", "4i", 0.3279, 0, 0.0935], ["O", "4i", 0.3892, 0, 0.4868]]}}, "values": {"formation_energy_eV_per_atom": -1.252, "energy_above_hull_meV_per_atom": 78, "cohesive_energy_eV_per_atom": 3.86, "band_gap_eV": 0.0, "states_at_fermi_level_per_eV_per_atom": 0.55, "unenhanced_sommerfeld_coefficient_mJ_per_K2_per_mol_of_atoms": 1.29, "density_g_per_cm3": 4.15, "volume_Å3_per_atom": 23.51, "magnetic_order": "ferromagnetic", "kind_of_order_is_decided_in_this_method": false, "net_moment_μB_per_formula_unit": 2.0, "dimensions_of_bonding": 3, "is_polar": false, "nearest_neighbours_Å": {"Ru–O": 1.77, "Rb–O": 2.83}, "neighbours": {"Rb1": "4 O (1 at 2.83, 1 at 2.86 and 2 at 2.89 Å) [RbO₄, with angles of 94, 96, 116 and 160°]", "Rb2": "5 O at 2.84 to 3.09 Å [distorted RbO₅ square pyramid]", "Rb3": "5 O at 2.88 to 3.09 Å", "Rb4": "5 O at 2.84 to 2.95 Å", "Ru1": "2 O at 1.77 Å (180° apart)", "Ru2": "3 O (1 at 1.79, 1 at 1.81 and 1 at 1.85 Å) [RuO₃ trigonal plane]", "O1": "1 Ru at 1.77 Å and 4 Rb (1 at 2.83, 1 at 2.84 and 2 at 2.89 Å)", "O2, O3 and O4": "1 Ru at 1.79 to 1.85 Å and 5 Rb at 2.84 to 3.09 Å"}, "shortest_distances_of_other_pairs_Å": {"Rb–Ru": 3.38, "Rb–Rb": 3.81}, "lowest_mixture_of_other_formulas": [{"formula": "Rb4RuO4", "space_group": "I4/m", "share_of_atoms": 0.947, "formation_energy_eV_per_atom": -1.404, "structure_is_from": "Alexandria"}, {"formula": "Ru", "share_of_atoms": 0.053}], "energy_above_that_mixture_meV_per_atom": 78}, "notes_on_the_results": {"notes": ["The relaxed crystal is itself among the listed phases, one from Alexandria.", "The magnetic order is undecided, since the lowest states are too close to rank with confidence."], "on_the_method": {"known_error": "On compounds with a large volume per atom in our tests, it missed measured formation enthalpies by 0.06 eV per atom and volumes by 1.7% on average. Its competing phases and elements may have used any of our builds. Put on one zero, their energies agreed within 0.13 meV per atom in nine of ten, but about one magnetic run in fifty ended in another state."}}, "run_times": {"relaxation_and_ground_state": ["The learned potential PET-MAD, first guess at the structure, which DFT may not use (19 atoms): 10 s on 4 vCPUs (AMD EPYC).", "r²SCAN+rVV10 single point, 17 runs: from 12 s (19 atoms, 135 k-points, light settings) to 3.5 min (38 atoms, 100 k-points, spin-polarised) on 16 vCPUs (Intel Xeon), summing to 27 min.", "r²SCAN+rVV10 relaxation (19 atoms, 100 k-points, spin-polarised, 9 steps): 95 s on 16 vCPUs (Intel Xeon).", "r²SCAN+rVV10 single point with band energies, 2 runs (19 atoms, 200 k-points, spin-polarised): 69 s (bands at 32 k-points) and 2.8 min (bands at 146 k-points) on 16 vCPUs (Intel Xeon).", "Together these used 8.7 vCPU-hours."]}}